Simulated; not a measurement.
{"formula": "Bi4O4I3Cl", "space_group": "Amm2", "property": "refractive index and optical absorption", "method": {"name": "r²SCAN with spin–orbit coupling, by independent particles, with the shift that would give HSE06's gap without the coupling, and without excitons, local fields or phonons", "program": "dft", "known_error": "In our tests it missed 15 measured gaps of compounds of Tl, Pb or Bi by 0.4 eV on average, mostly too low, and eight refractive indices were 4% too high."}, "notes": ["Each transition is smeared by 0.1 eV, which limits how well an onset is placed.", "Local fields would lower the index and the absorption most for light polarised perpendicular to its layers. In our tests on four layered semiconductors, that index less the one within the layers was 0.2 to 0.6 too high, so a large birefringence may be half the real one, and a small one many times too small or of the wrong sign.", "The remaining notes are on the crystal's structure and ground state.", "The gap in r²SCAN+rVV10 is typically 20 to 30% too narrow, by our tests.", "With spin–orbit coupling a gap in r²SCAN+rVV10 is usually too narrow, so it needn't be nearer the real one than the gap without."], "caution": "Some of these results are doubtful; see the notes after them.", "values": {"refractive_index_at_long_wavelengths": 2.67, "electronic_permittivity": 7.14, "refractive_index_at_589_nm": 3.0, "refractive_index_at_589_nm_by_polarisation": {"along a": 3.16, "along b": 3.1, "along c": 2.74}, "birefringence_at_long_wavelengths": 0.261, "birefringence_at_589_nm": 0.421, "abbe_number": null, "onset_of_direct_absorption_at_1_per_μm_eV": 2.2, "onset_above_band_gap_eV": 0.29, "onset_of_direct_absorption_at_10_per_μm_eV": 2.82, "direct_absorption_at_589_nm_per_μm": 0.51, "efficiency_of_an_ideal_solar_cell_0.5_μm_thick_by_direct_absorption_percent": 17.1}, "structure": {"cell": {"a": 3.963, "b": 7.904, "c": 18.009}, "sites": [["Bi", "2a", 0, 0, 0], ["Bi", "2a", 0, 0, 0.4986], ["Bi", "4e", 0.5, 0.2469, 0.6359], ["O", "2b", 0.5, 0, 0.0696], ["O", "2b", 0.5, 0, 0.5656], ["O", "4d", 0, 0.2507, 0.0677], ["I", "2a", 0, 0, 0.2366], ["I", "4e", 0.5, 0.2458, 0.8964], ["Cl", "2a", 0, 0, 0.7122]], "relaxed_in": "r²SCAN+rVV10", "starting_structure": "a calculated one, made by putting other elements into a structure from the Materials Project or the Crystallography Open Database and relaxing it with the learned potential PET-OMat"}, "ground_state": {"method": "r²SCAN+rVV10", "program": "dft", "energy_above_hull_meV_per_atom": 12, "magnetic_order": "none"}, "notes_on_the_results": {"notes": ["Every transition is moved up by 0.42 eV, which without the coupling would make the least direct gap 2.36 eV, as in HSE06. The coupling narrows r²SCAN's least direct gap by 0.43 eV, to 1.50 eV, which the shift makes 1.92 eV. It narrows r²SCAN's band gap by 0.42 eV, and the same change turns the 2.33 eV in HSE06 into 1.91 eV.", "The absorption at 589 nm is rough: near that height above the edge, a sum on this k-mesh without the coupling is up to 30% off the converged absorption. The absorption that is given below without the coupling is the converged one.", "Some polarisation reaches 1 per μm at 2.09 eV, and at 2.53 eV all of them do, a spread of 0.44 eV. By axis, it is first reached at 2.09 eV along a, 2.27 eV along b and 2.53 eV along c.", "Up to 9 eV, the mean ε₂, smoothed by 0.1 eV, has peaks of 8.0 at 3.9 eV, 9.4 at 4.9 eV and 8.5 at 5.8 eV.", "Light of 589 nm lies above the direct gap, so the index there is the real part of a complex one, which we haven't tested and which can change fast with the wavelength. The mean index rises by 0.3164 from 656 to 486 nm, for an Abbe number of 6.3, which doesn't count, since the crystal absorbs at or near those wavelengths.", "Sunlight (AM1.5G) offers 16.6 mA/cm² above the band gap of 1.91 eV, of which a film 500 nm thick on a mirror, with no reflection at its front, absorbs 11.6. With only the radiative loss of a perfect absorber with that gap, a film's efficiency would be 17.1%.", "Without the coupling, by the same functional and shift, absorption would reach 1 per μm at 2.89 eV, which is 0.56 eV above its band gap of 2.33 eV; the spread between polarisations would be 0.57 eV; the index at 589 nm would be 2.72; a film's efficiency would be 6.2%."]}, "run_times": {"this_property": ["r²SCAN single point, 2 runs (12 atoms): 9 s (32 k-points) and 29 s (128 k-points) on 4 vCPUs (Intel Xeon).", "r²SCAN single point with band energies (12 atoms, 32 k-points, bands at 65 k-points): 17 s on 16 vCPUs (Intel Xeon).", "r²SCAN single point with band energies, 2 runs (12 atoms, 32 k-points): 15 s (bands at 8 k-points) and 24 s (bands at 18 k-points) on 4 vCPUs (Intel Xeon).", "HSE06 single point with band energies (12 atoms, 32 k-points, bands at 2 k-points): 17 s on 16 vCPUs (AMD EPYC).", "r²SCAN+SOC single point with band energies (12 atoms, 32 k-points, with a search for the band edges over many further k-points): 32 s on 16 vCPUs (Intel Xeon).", "r²SCAN+SOC single point with independent-particle optics (12 atoms, 72 k-points, 1,944-point k-mesh for the optics, 248 bands): 13 min on 16 vCPUs (Intel Xeon).", "r²SCAN single point with independent-particle optics (12 atoms, 72 k-points, 1,944-point k-mesh for the optics, 124 bands): 2.7 min on 16 vCPUs (Intel Xeon).", "r²SCAN single point with independent-particle optics (12 atoms, 64 k-points, 124 bands, k·p interpolation between the k-points): 2.2 min on 4 vCPUs (Intel Xeon).", "Together these used 4.6 vCPU-hours."]}}